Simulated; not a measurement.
{"film": "amorphous In–Ga oxide (In:Ga = 3:1)", "defect": "one added H", "method": "Plane-wave PAW DFT in VASP 6.6.1, with the potentials In_d, Ga_d_GW, Zn, O and H, at 450 eV, in a periodic amorphous cell of about 72 metal atoms, made self-consistent at the one k-point (¼, ¼, ¼). Each run begins with a rough one in PBEsol, which in a charged cell gives a BRMIX warning, as it starts from neutral atoms. Every run is a single point at a structure that r²SCAN relaxed in our DFT code, in a cell that a learned potential had quenched. A defect's structure is a minimum from a search about one site. It needn't be the lowest there, nor its charge the stable one. The cell has one defect for about 100 O, and a uniform background cancels any charge. Its O are matched to the perfect film's by the least movement, which also names any vacant site, and a distance from the defect is from the nearest of that site and its H. r²SCAN and LAK are meta-GGAs, and HSE06 is a screened hybrid. A shift is a core electron's binding energy, as XPS sees it, less its element's mean in the perfect cell. An initial-state shift has no hole, and is that of the depth of r²SCAN's 1s level, for the metals too. A shift with the hole comes from the cost in total energy of taking an electron from one atom's O 1s, In 3d, Ga 2p or Zn 2p shell and out of the cell, while the valence electrons relax, without spin, and the atoms and the other core electrons are held. That cost less the 1s level's depth is set against its mean over eight O, or two atoms of that metal, drawn at random from the perfect cell, and the difference is added to the initial-state shift. A defect's cell is aligned with the perfect one on the levels of the half of the atoms that lie furthest from the defect. The atoms described are any hydroxyl's O, the nearest metal to any H on metal and, where electrons are trapped, the nearby metal or pair of metals whose spheres gain most s electrons in r²SCAN. Beside an H, those must also match the metals that hold the electrons in our DFT code. If that leaves no O or no metal, the most changed one is added, which is that within 4 Å whose 1s level the defect moves most, up or down. In, Ga and Zn count as bonded to O within 2.65, 2.35 and 2.5 Å, and to H within 2.45, 2.2 and 2.25, and H to O within 1.3.", "film's_making": "The film is modelled by 8 cubic, periodic and stoichiometric cells of 180 atoms, with no surface and no hydrogen of their own. A learned potential cooled each from a melt, at 10 K/ps from 1,900 to 700 K, at no pressure. r²SCAN relaxed the cells to zero pressure, though a cube keeps a shear stress of about 1 GPa, and aged them: it put a vacancy (neutral, and +2) or a proton at each O, or a hydride beside each metal atom, relaxed, undid that and relaxed again, and kept any form that was over 0.04 eV lower with no O–O or metal–metal bond. A wider search can still find lower ones. A sputtered or ALD film isn't made so, and its structure may differ.", "known_errors": "An initial-state shift can have the wrong sign beside a defect: in our first 450 or so defects, r²SCAN's hole added 0.4 to 1.0 eV at a hydroxyl, and took 0.3 to 1.0 eV from a metal with trapped electrons, 0.2 ± 0.1 from a hydride's metal and 0.1 ± 0.2 from an O beside a vacancy. Beside a charged defect that was alone, with no free carriers, the shifts would be roughly 0.2 eV higher for each positive charge and lower for each negative one, which can be 100% of them, and that isn't added. The few drawn atoms leave the zero of the shifts with a hole unsure by about 0.04 eV, or 8% of a shift of 0.5 eV. In five defects' cells, a cutoff of 600 eV or four k-points moved r²SCAN's shifts by at most 0.01 eV, or 2% of their mean size. Between gases, such shifts were within about 5% of those of PySCF with all electrons, though each metal had only two or three gases. No larger cell was tried, and no second code has repeated a film.", "lab_check": "Against hydroxyls' measured O 1s shifts in eight crystalline hydroxides and oxyhydroxides, r²SCAN's were 14% (0.16 eV) off on average, mostly too small, which passes our bar of 25%. LAK's and HSE06's were 12% off. In amorphous InGaZnO₄, ZnGa₂O₄ and ZnAl₂O₄, seven separations of O 1s from a metal's line, less the same in that metal's own oxide, were 92% (0.23 eV) off in r²SCAN, which misses that bar, though the sources themselves scatter by 0.1 to 0.3 eV. The shifts of metal–metal bonds in GaSe and InSe had the right sign and were 33% too small, but are too few for a test. No shift at a vacancy or a hydride was checked.", "series": "XPS shifts: added H atoms in amorphous In–Ga oxide (In:Ga = 3:1)", "cell": {"name": "cell 2, site 74", "atoms_with_no_defect": "In54 Ga18 O108", "side_Å": 13.36, "film's_density_g/cm³": 6.51}, "charge": "−1", "hydrogen_is": "a hydroxyl", "atoms_within_4_Å_of_the_defect_or_described_below,_by_their_numbers_in_this_cell,_xyz_in_Å": "H 180: 0.00 0.00 0.00; O 111: 0.95 0.21 0.16; O 87: -1.60 -0.41 -0.63; O 82: -0.27 -2.14 1.39; In 7: 1.31 0.30 2.23; In 18: -1.10 0.75 -2.42; O 122: -0.32 2.58 -0.97; In 39: 1.64 2.29 -0.19; In 53: -1.33 -2.59 -0.24; Ga 68: -2.92 0.25 0.50; O 74: 0.56 2.38 1.83; O 100: 0.33 -1.03 -3.11; O 112: 3.07 -0.99 -1.57; In 21: -1.20 3.29 0.82; O 90: -0.20 -0.25 3.59; O 135: -2.91 2.03 0.75; O 75: 3.37 1.25 0.64; Ga 62: 1.88 -1.94 -2.53; In 34: 1.68 -2.74 1.89; O 154: 2.41 1.99 -2.10; O 159: -3.04 -0.81 2.08; In 13: 3.63 -1.00 0.47; In 40: -1.47 -1.80 3.10", "about_this_form": ["This form is a minimum in r²SCAN, but not in HSE06. Relaxing it in HSE06 in our DFT code led to another structure, with a move of 0.9 Å and a formation energy about 0.2 eV lower. All values here, HSE06's included, are at r²SCAN's structure.", "In r²SCAN this form's highest filled level lies over the conduction edge or within 0.3 eV of it, so in a larger cell the band may take its electrons.", "Its H is bonded as at charge +1, and metals nearby trap the two further electrons. Except in Ga-rich films with no In, such forms nearly always lie over their site's form at +1 in HSE06, even with the Fermi level at the conduction edge.", "The film doesn't go back once this defect is undone, so its changes include a lasting rearrangement."], "atoms": [{"line": "O 1s of atom 111", "is": "a hydroxyl's O", "neighbours_(and_how_many_O_each_metal_has)": "In at 2.10 Å (4 O), In at 2.21 Å (6 O); H at 0.983 Å", "from_the_defect_Å": 0.98, "in_the_perfect_film": "In at 2.01 Å (4 O), In at 2.08 Å (6 O), In at 2.11 Å (5 O)", "moved_from_there_Å": 1.89, "initial-state_shift_in_r²SCAN_eV": -0.01, "of_which_the_change_from_the_perfect_film_eV": -0.08, "shift_with_the_hole_eV": {"r²SCAN": 0.38, "LAK": 0.45, "HSE06": 0.35}}, {"line": "In 3d of atom 13", "is": "a metal with a share of the trapped electrons", "neighbours": "O at 2.12, 2.13, 2.27, 2.48 and 2.52 Å; nearest metal In at 2.98 Å", "from_the_defect_Å": 3.8, "in_the_perfect_film": "O at 2.08, 2.08, 2.10, 2.28, 2.32 and 2.33 Å; nearest metal Ga at 3.01 Å", "moved_from_there_Å": 0.25, "s_electrons_gained_in_r²SCAN": 0.1, "initial-state_shift_in_r²SCAN_eV": 0.45, "of_which_the_change_from_the_perfect_film_eV": 0.39, "shift_with_the_hole_eV": {"r²SCAN": -0.25, "LAK": -0.26, "HSE06": -0.3}}, {"line": "In 3d of atom 34", "is": "a metal with a share of the trapped electrons", "neighbours": "O at 2.09, 2.10, 2.13 and 2.37 Å; nearest metal In at 2.98 Å", "from_the_defect_Å": 3.73, "in_the_perfect_film": "O at 2.06, 2.07, 2.11, 2.14 and 2.24 Å; nearest metal In at 3.20 Å", "moved_from_there_Å": 0.38, "s_electrons_gained_in_r²SCAN": 0.08, "initial-state_shift_in_r²SCAN_eV": 0.44, "of_which_the_change_from_the_perfect_film_eV": 0.43, "shift_with_the_hole_eV": {"r²SCAN": -0.15, "LAK": -0.2, "HSE06": -0.18}}], "other_atoms_within_4_Å": {"columns": "the atom (and its neighbours), its distance from the defect in Å, its initial-state shift in r²SCAN, and the change in that from the perfect film, in eV", "rows": ["O 87 (In2Ga) 1.77 0.27 -0.01", "O 82 (In3) 2.57 0.06 0.27", "In 7 (4 O) 2.60 0.62 0.08", "In 18 (6 O) 2.76 0.22 0.05", "O 122 (In4) 2.78 -0.09 -0.26", "In 39 (6 O, was 5 O) 2.82 -0.43 -0.53", "In 53 (5 O, was 4 O) 2.92 0.24 0.17", "Ga 68 (4 O) 2.97 -0.18 0.01", "O 74 (In4) 3.05 0.00 -0.59", "O 100 (In3Ga) 3.29 0.19 0.01", "O 112 (In2Ga) 3.58 -0.29 0.06", "In 21 (6 O) 3.60 -0.13 -0.16", "O 90 (In2Ga) 3.61 0.16 -0.05", "O 135 (In2Ga) 3.63 -0.13 -0.07", "O 75 (In2Ga) 3.65 0.19 -0.23", "Ga 62 (4 O) 3.70 -0.19 0.07", "O 154 (In3) 3.77 -0.44 -0.16", "O 159 (In3Ga) 3.77 0.17 -0.02", "In 40 (6 O) 3.88 0.16 0.08"]}, "initial-state_shifts_in_r²SCAN_of_the_cell's_107_O_other_than_a_hydroxyl's": {"mean_change_from_the_perfect_film_of_the_11_within_4_Å_eV": -0.09, "greatest_eV": {"here": 0.91, "at_the_same_sites_in_the_perfect_film": 0.83}, "number_over_+0.8_eV": {"here": 1, "at_the_same_sites_in_the_perfect_film": 1}}, "rough_addition_to_the_shifts_beside_the_defect_if_it_were_alone,_with_no_background_or_free_carriers,_as_a_point_charge_in_the_film's_calculated_static_permittivity_eV": -0.17, "mean_seconds_for_one_hole_on_16_vCPUs,_with_the_last_two_starting_from_r²SCAN's_orbitals": {"the start in PBEsol": 308, "r²SCAN": 469, "LAK": 711, "HSE06": 2740}, "run_times": ["r²SCAN ground state, with core levels and field gradients, in VASP, 2 runs (180 to 181 atoms): 604 to 739 s each on 16 vCPUs (AMD EPYC, Intel Xeon).", "single points with a core hole in r²SCAN, then LAK, then HSE06, in VASP, 3 runs (181 atoms): 3,775 to 5,051 s each on 16 vCPUs (AMD EPYC).", "LAK ground state, with core levels and field gradients, in VASP (181 atoms): 701 s on 16 vCPUs (Intel Xeon).", "HSE06 ground state, with core levels and field gradients, in VASP (181 atoms): 3,509 s on 16 vCPUs (AMD EPYC)."]}